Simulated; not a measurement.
{"formula": "Th3Co3Sb4", "space_group": "I-43d", "property": "Mössbauer parameters", "of": {"nucleus": "121Sb"}, "method": {"name": "r²SCAN", "program": "dft", "known_error": "In our tests its isomer shifts missed 16 measured ones by 0.5 mm/s on average, and its quadrupole couplings missed 83 measured ones of various elements, three of them Sb's, by 10% in the median."}, "notes": ["The parameters are for atoms at rest. Velocities are for the γ ray of 37.13 keV. The coupling is eQVzz, for the ground level's tabulated quadrupole moment Q of −543 mb (Stone, IAEA, INDC(NDS)-0833, 2021).", "The hyperfine field rests on the calculated magnetic order, leaves out its orbital and dipolar parts, and isn't given as a value. At Sb in Pd₂MnSb it was 15% too large (Phys. Rev. C 13, OSTI 7362589).", "The isomer shift is against InSb, from the density at the nucleus by a straight line that is fitted to the measured shifts of 16 sites. In our tests that line put InSb itself at +0.47 mm/s, and not at zero. How well it ranks similar crystals hasn't been tested.", "Spin–orbit coupling is left out, which can move the gradients at and beside Th and Sb. In our tests it moved some heavy elements' by next to nothing, and Bi's in Bi₂Se₃ by over half.", "The gradients are those of the magnetic state, whose order, uneven filling of the orbitals or slight distortion can give a site a gradient or an asymmetry that the structure's symmetry forbids.", "The remaining notes are on the crystal's structure and ground state.", "r²SCAN puts the magnetic metals Cr, Fe and Co too low in energy beside many of their compounds, so one that has been made can seem unstable, most of all where that element is among its competing phases.", "r²SCAN can give a metal moments that are too large, or that the real one lacks, and can choose the wrong order."], "structure": {"cell": {"a": 9.637}, "sites": [["Th", "12a", 0.375, 0, 0.25], ["Co", "12b", 0.875, 0, 0.25], ["Sb", "16c", 0.0768, 0.0768, 0.0768]], "relaxed_in": "r²SCAN", "starting_structure": "a measured one from the Crystallography Open Database"}, "values": {"sites": {"Sb": {"isomer_shift_mm_per_s": 1.42, "quadrupole_coupling_mm_per_s": 2.86, "Vzz_1e21_V_per_m2": -6.51, "asymmetry": 0, "Vzz_axis": "along ⟨111⟩", "contact_hyperfine_field_T": null}}}, "ground_state": {"method": "r²SCAN", "program": "dft", "energy_above_hull_meV_per_atom": 67, "magnetic_order": "ferromagnetic"}, "notes_on_the_results": {"notes": ["At Sb the calculation gives a contact hyperfine field of +10.2 T, counted as positive along the crystal's net spin moment.", "By Löwdin's projections, Sb's valence shell holds 1.52 s and 3.61 p electrons, of which the p orbital along the axis of Vzz holds 1.24 electrons, and the two across it 1.18 each on average. These counts move charge from anions to cations, so they compare only between sites with like neighbours, and to about 0.03 electron. In our tests an imbalance of under 0.2 electron followed the gradient poorly. In a few test crystals an s electron was worth about −19 mm/s of shift, and a p electron +1."]}, "run_times": {"this_property": ["r²SCAN single point with electric field gradients, 2 runs (20 atoms, spin-polarised): 80 s (6×6×6 k-mesh) and 2.1 min (8×8×8 k-mesh) on 16 vCPUs (AMD EPYC).", "r²SCAN single point (20 atoms, 6×6×6 k-mesh, spin-polarised): 96 s on 16 vCPUs (AMD EPYC).", "Together these used 80 vCPU-minutes."]}}